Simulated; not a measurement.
{"formula": "Cs4CaF5", "space_group": "I4/m", "property": "orbital make-up of the electronic states", "method": {"name": "r²SCAN, with Löwdin's projections of the states", "program": "our DFT code", "known_error": "In our tests on 61 crystals, our DFT code and VASP agreed within 0.05 eV on a centre and 1 point on a share nine times in ten, but another choice of orbitals often changes a share by 10 to 60% of itself, and typically moves a centre by 0.1 eV, or by 0.3 for an early metal's d and 0.7 for a metal's p."}, "notes": ["Our DFT code projects the states on free atoms' orbitals, made orthogonal by Löwdin's method, and our own script averages over energy, so counts and shares are approximate.", "A shell's centre is the mean energy of the middle 80% of its filled states, over all its element's atoms, and its marks are the means around their 10% and 90% points. Its count includes its share of the bonds, so a formally empty shell has one too.", "What a shell has below the lowest energy that is counted, as in the 2s bands of N, O and F, is left out, so its count can be short.", "Energies are from the valence-band top, and states are counted down to −12 eV, or −17 for Cs 5p. A shell may have gaps between its marks, so its centre is a mean and needn't be a level. Weight in a distant band can pull a mark far out, and the centre too.", "The shares of the highest filled and the lowest empty state are means over any states that are degenerate with them. Those within 0.3 eV can differ, since a flatter band nearby can outweigh that state.", "The empty d shell of Ca is projected on for the shares, and not for the counts.", "The empty d shell of Cs isn't projected on, so the other atoms' shares take in part of that weight.", "The d shell of Ca is wide enough to take in part of the neighbours' states, so its weight in the filled states can be too high.", "These states are calculated without spin–orbit coupling, which would split Cs 5p.", "The remaining notes are on the crystal's structure and ground state.", "r²SCAN can choose the wrong magnetic order, or give one to a crystal that really has none."], "caution": "Some of these results are doubtful; see the notes after them.", "values": {"filled_shells": {"Cs 5p": {"electrons_per_atom": 5.9, "centre_eV": -10.81, "lower_mark_eV": -11.1, "upper_mark_eV": -10.5}, "F 2p": {"electrons_per_atom": 5.8, "centre_eV": -6.31, "lower_mark_eV": -7.1, "upper_mark_eV": -5.9}}, "shares_within_0.3_eV_of_the_valence_band_top_percent": {"F 2p": 2, "the rest": 98}, "shares_within_0.3_eV_of_the_conduction_band_bottom_percent": {"F 2p": 2, "the rest": 98}, "shares_of_the_highest_filled_state_percent": {"F 2p": 1, "the rest": 99}, "shares_of_the_lowest_empty_state_percent": {"F 2p": 2, "the rest": 97}}, "structure": {"cell": {"a": 11.346, "c": 4.499}, "sites": [["Cs", "8h", 0.2435, 0.4086, 0], ["Ca", "2a", 0, 0, 0], ["F", "2b", 0, 0, 0.5], ["F", "8h", 0.0953, 0.1756, 0]], "relaxed_in": "r²SCAN", "starting_structure": "a calculated one from the Alexandria database"}, "ground_state": {"method": "r²SCAN", "program": "our DFT code", "energy_above_hull_meV_per_atom": null, "magnetic_order": "antiferromagnetic"}, "notes_on_the_results": {"notes": ["The highest energy at which Cs 5p holds most of the states is −10.49 eV, and the next band begins 2.65 eV above that.", "The rest of the states lies in shells that aren't named, such as most elements' outer s, or in no orbital, as between the atoms. At the valence-band top and conduction-band bottom it is so large that the named shells are a poor description. Most metals' empty p shells aren't projected on, so their neighbours' counts and shares take in part of that weight.", "The remaining notes are on the crystal's structure and ground state.", "The spin density's absolute value adds up to 0.66 μB per formula unit, and the moments within atomic spheres, without their signs, to 0.04. Before it's relaxed, this state lies 9.7 meV per atom below the one without spin. DFT often gives a crystal a spread spin that the real one lacks, so that spin, and any gap that it opens, may not be real.", "The lowest ferromagnetic state lies 5.1 meV per atom above this one, with the full k-points and before either is relaxed.", "Another pattern of the spins is too close in energy to rank, so the pattern is in doubt, and with it the bands near the Fermi level.", "The energy above the hull has no value, since the competing phases weren't searched for spins that no one atom holds, which could lower them too. The crystal's state without spin lies at least 42 meV per atom above the hull, by our list of measured and predicted phases in the same method, and perhaps much more."]}, "run_times": {"this_property": ["Our DFT code, r²SCAN single point with density of states, 2 runs (20 atoms, 4×4×4 k-mesh, 7×7×7 k-mesh for the density of states, spin-polarised): 3.1 to 4.8 min each on 16 vCPUs (Intel Xeon).", "Of these, the runs added for the analysis of the shells (methods run: r²SCAN) used 50 vCPU-minutes.", "A calculation may also rest on runs that weren't added for it."]}}